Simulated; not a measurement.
{"formula": "PdAg4Au5", "space_group": "P4/mmm", "property": "orbital make-up of the electronic states", "method": {"name": "r²SCAN, with Löwdin's projections of the states", "program": "our DFT code", "known_error": "In our tests on 61 crystals, our DFT code and VASP agreed within 0.05 eV on a centre and 1 point on a share nine times in ten, but another choice of orbitals often changes a share by 10 to 60% of itself, and typically moves a centre by 0.1 eV, or by 0.3 for an early metal's d and 0.7 for a metal's p."}, "notes": ["Our DFT code projects the states on free atoms' orbitals, made orthogonal by Löwdin's method, and our own script averages over energy, so counts and shares are approximate.", "A shell's centre is the mean energy of the middle 80% of its filled states, over all its element's atoms, and its marks are the means around their 10% and 90% points. Its count includes its share of the bonds, so a formally empty shell has one too.", "Energies are from the Fermi level, and states are counted down to −12 eV. A shell may have gaps between its marks, so its centre is a mean and needn't be a level. Weight in a distant band can pull a mark far out, and the centre too.", "Densities of states are of both spins, and are converged to about 5%, except beside narrow peaks and in dips. Those at the Fermi level are averaged over about 0.1 eV, so beside a steep edge they take in its tail.", "These states are calculated without spin–orbit coupling, which would split Au 5d."], "caution": "Some of these results are doubtful; see the notes after them.", "structure": {"cell": {"a": 2.902, "c": 20.331}, "sites": [["Pd", "1a", 0, 0, 0], ["Ag", "2g", 0, 0, 0.1953], ["Ag", "2g", 0, 0, 0.3985], ["Au", "1d", 0.5, 0.5, 0.5], ["Au", "2h", 0.5, 0.5, 0.0949], ["Au", "2h", 0.5, 0.5, 0.2969]], "relaxed_in": "r²SCAN", "starting_structure": "a calculated one from the Alexandria database"}, "values": {"filled_shells": {"Pd 4d": {"electrons_per_atom": 9.5, "centre_eV": -2.13, "lower_mark_eV": -4.9, "upper_mark_eV": -0.7}, "Ag 4d": {"electrons_per_atom": 9.9, "centre_eV": -4.62, "lower_mark_eV": -6.2, "upper_mark_eV": -3.0}, "Au 5d": {"electrons_per_atom": 9.8, "centre_eV": -4.28, "lower_mark_eV": -6.1, "upper_mark_eV": -2.4}}, "states_at_the_fermi_level_per_eV_per_atom": 0.3, "mean_states_per_eV_per_atom_in_ranges_from_the_fermi_level": {"−1.5 to 0 eV": 0.52, "−0.3 to 0 eV": 0.29, "0 to 0.3 eV": 0.29, "0 to 1.5 eV": 0.26}, "shares_at_the_fermi_level_percent": {"Au 5d": 16, "Pd 4d": 15, "Ag 4d": 6, "the rest": 63}, "states_at_the_fermi_level_per_eV_per_atom_of_its_element": {"Pd 4d": 0.45, "Ag 4d": 0.041, "Au 5d": 0.096}}, "ground_state": {"method": "r²SCAN", "program": "our DFT code", "energy_above_hull_meV_per_atom": 6, "magnetic_order": "none"}, "notes_on_the_results": {"notes": ["Within 1.5 eV of the Fermi level the density of states, per eV and atom and averaged over about 0.1 eV, is highest (0.82) at −0.85 eV. Within 1.5 eV of the Fermi level it is lowest (0.25) at +0.80 eV.", "The rest of the states lies in shells that aren't named, such as most elements' outer s, or in no orbital, as between the atoms. At the Fermi level it is so large that the named shells are a poor description. Most metals' empty p shells aren't projected on, so their neighbours' counts and shares take in part of that weight."]}, "run_times": {"this_property": ["Our DFT code, r²SCAN single point with density of states (10 atoms, 432 k-points, 2,116-point k-mesh for the density of states): 22 s on 16 vCPUs (AMD EPYC)."]}}